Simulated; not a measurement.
{"material": "amorphous As₅₀Sn₁₅Te₃₅", "nominal_atomic_percent": {"As": 50.0, "Sn": 15.0, "Te": 35.0}, "how_its_cells_were_made": "A learned potential (a NEP) cooled 6 melts of about 100 atoms (starting temperature 1200 K) at 0.7 K/ps, under 0.3 GPa, and another, PET-MAD, annealed them. VASP, in r²SCAN+rVV10 without spin, then relaxed each glass's atoms and volume at 0 K. The melts were cooled under a load, which was chosen to bring six trial glasses near their measured densities. So fast a quench leaves more disorder than a real glass has, and the composition may really crystallise or unmix.", "cells": 6, "density": {"method": "The volume that VASP's r²SCAN+rVV10 gave after the learned potential's quench.", "known_error": "It was about 4% under the measured density in 32 chalcogenide glasses and films.", "g_per_cm3": 5.54}, "thermal_conductivity": {"method": "Calculated by the harmonic theory of Allen and Feldman, in r²SCAN+rVV10 without spin, by our plane-wave PAW DFT code. That relaxed each cell's atoms again at its volume, to 0.003 eV/Å, and found its force constants by perturbation theory, at 300 eV and Γ. They were interpolated to 4×4×4 wavevectors, with the long-ranged forces of the Born charges. Those forces are left out in cells 1, 3, 4, 5 and 6, where the filled and empty levels at that k-point, which may be a defect's, lie within 0.5 eV, and the levels there are smeared by 0.05 eV. A mode's diffusivity sums its couplings to the others by the heat flux, and we gave that sum's delta function a Gaussian's standard deviation of 0.34 to 0.35 meV, which is four spacings of the lower half of the modes. The modes have Bose–Einstein statistics, and the structure is frozen at every temperature. Anharmonicity, the long free paths of sound waves, any electrons' heat and a film's interfaces are left out.", "known_error": "It usually reads low, and it failed its check on changes. For about 35 chalcogenide glasses and films at room temperature, it gave a median of about 0.75 of the measured value, and 0.6 to 1.15 for eight in ten. Most bulk selenides read about 0.7, as did Ge₂Sb₂Te₅, the best-measured film, while one laboratory's films and two Te-rich glasses mostly read high. It followed the changes among bulk Ge–Ga–Se glasses, but among like tellurides it did worse than assuming none. Other temperatures are unchecked, and many such glasses soften or crystallise below 600 K.", "numerical_tests": "In tests on about ten chalcogenide cells, another k-point moved the value at 300 K by up to 4%, and the recommended 500 eV by about 1% at most. Leaving out the Born charges' forces lowered it by 2 to 6%. VASP's force constants, with our own sum, gave 7% more in one cell. Twice the atoms moved GeSe₂'s by −1 ± 3%.", "cautions": ["Some of these results are doubtful; see the notes after them."], "at_300_k_w_per_m_k": 0.155, "its_standard_error_over_the_cells": 0.003, "by_cell_at_300_k_w_per_m_k": {"1": 0.144, "2": 0.148, "3": 0.159, "4": 0.157, "5": 0.162, "6": 0.16}, "thermal_diffusivity_at_300_k_mm2_per_s": 0.116, "by_temperature_w_per_m_k": {"100 K": 0.145, "150 K": 0.151, "200 K": 0.153, "250 K": 0.154, "300 K": 0.155, "400 K": 0.156, "500 K": 0.156, "600 K": 0.156}, "notes_on_the_results": {"cautions": ["In cells 1 and 5, some interpolated modes away from Γ are imaginary, and are left out."]}}, "minimum_thermal_conductivity": {"method": "Cahill and Pohl's formula, for comparison, with the speeds of sound from Voigt's averages of VASP's r²SCAN+rVV10 elastic constants. For those a learned potential proposed how the ions follow a strain.", "known_error": "It reads high. For about 35 chalcogenides, the value at 300 K was a median 1.3 times the measured one, and 1.1 to 2.1 for eight in ten. Such cells' Young's moduli average about 14% under the measured ones, so the speeds are probably a little low.", "longitudinal_and_transverse_speeds_km_per_s": [2.42, 1.3], "at_300_k_w_per_m_k": 0.29, "at_high_temperature_w_per_m_k": 0.29}, "thermodynamics": {"method": "Our harmonic sums over the same r²SCAN+rVV10 modes of our DFT code, at constant volume.", "known_error": "They weren't checked against measurements. They leave out anharmonicity, expansion, the glass transition and the configurational entropy.", "heat_capacity_j_per_g_k": {"100 K": 0.191, "150 K": 0.219, "200 K": 0.231, "250 K": 0.237, "300 K": 0.241, "400 K": 0.245, "500 K": 0.246, "600 K": 0.247}, "vibrational_entropy_at_300_k_j_per_k_and_mole_of_atoms": 45.0, "zero_point_energy_mev_per_atom": 22.0}, "vibrations": {"method": "Our sums over the same harmonic r²SCAN+rVV10 modes and Allen–Feldman diffusivities of our DFT code, with the cells pooled. A participation ratio is 1 where all atoms share a mode's energy equally.", "known_error": "They weren't checked against measurements. In four cells of various glasses, VASP's wavenumbers agreed within about 5 cm⁻¹ (root mean square). So small a cell describes the lowest band poorly, and overstates a localised mode's participation ratio.", "columns": ["per cent of the modes", "their mean diffusivity in mm²/s", "per cent of the conductivity at 300 K", "their mean participation ratio at Γ", "per cent of the infrared intensity at Γ, by the Born charges of cell 2"], "by_wavenumber_per_cm": {"0 to 20": [2.6, 0.526, 12.4, 0.37, 0.5], "20 to 40": [10.0, 0.289, 25.6, 0.44, 4.5], "40 to 60": [13.4, 0.206, 24.5, 0.45, 5.7], "60 to 80": [12.5, 0.148, 16.3, 0.43, 8.3], "80 to 100": [10.2, 0.104, 9.3, 0.38, 12.8], "100 to 120": [8.5, 0.062, 4.6, 0.29, 17.6], "120 to 140": [7.4, 0.038, 2.4, 0.19, 14.6], "140 to 160": [4.1, 0.022, 0.8, 0.11, 7.7], "160 to 180": [5.1, 0.018, 0.8, 0.1, 6.5], "180 to 200": [7.3, 0.022, 1.3, 0.13, 10.7], "200 to 220": [8.0, 0.018, 1.2, 0.13, 5.8], "220 to 240": [7.6, 0.011, 0.7, 0.11, 3.9], "240 to 260": [3.2, 0.005, 0.1, 0.06, 1.5], "260 to 280": [0.1, 0.0, 0.0, 0.03, 0.1]}}, "run_times": ["r²SCAN+rVV10 relaxation, perturbation theory and Allen–Feldman sums in our DFT code, 5 runs (100 atoms): 893 to 1,138 s each on 16 vCPUs (AMD EPYC).", "r²SCAN+rVV10 relaxation, perturbation theory with a field and Allen–Feldman sums in our DFT code (100 atoms): 1,036 s on 16 vCPUs (AMD EPYC)."]}